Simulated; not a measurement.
{"formula": "C12H8N2NaO8P", "space_group": "P-1", "property": "band gap", "method": {"name": "HSE06, without phonons or spin–orbit coupling, but for the values that name the coupling", "program": "dft", "known_error": "In our tests on 150 semiconductors to which it gave 1 to 4 eV, HSE06 missed the measured gap by 0.3 eV on average, and was up to about 1 eV too narrow in ionic ones."}, "notes": ["HSE06's band edges were sought on its k-mesh, at points where the ground state's bands lie at or near their edges, and where its own levels pointed to a narrower gap. So a place that symmetry doesn't fix is usually taken from those bands, and is only rough.", "Coordinates of k are in the reciprocal axes of the conventional cell."], "structure": {"cell": {"a": 6.927, "b": 9.753, "c": 11.095, "alpha": 103.9, "beta": 106.55, "gamma": 106.21}, "sites": [["Na", "2i", 0.2433, 0.0916, 0.1086], ["C", "2i", 0.0061, 0.4217, 0.8445], ["C", "2i", 0.0171, 0.4305, 0.2994], ["C", "2i", 0.06, 0.5621, 0.8291], ["C", "2i", 0.1235, 0.7091, 0.267], ["C", "2i", 0.1454, 0.5633, 0.411], ["C", "2i", 0.1991, 0.7037, 0.3955], ["C", "2i", 0.252, 0.1558, 0.6024], ["C", "2i", 0.2847, 0.1022, 0.7099], ["C", "2i", 0.3407, 0.3093, 0.6249], ["C", "2i", 0.4098, 0.2028, 0.8414], ["C", "2i", 0.4626, 0.4089, 0.7563], ["C", "2i", 0.4977, 0.3564, 0.8636], ["P", "2i", 0.192, 0.8675, 0.7911], ["O", "2i", 0.0232, 0.7024, 0.6768], ["O", "2i", 0.0845, 0.9282, 0.8774], ["O", "2i", 0.1434, 0.8483, 0.1282], ["O", "2i", 0.1908, 0.9499, 0.6785], ["O", "2i", 0.2917, 0.9707, 0.3422], ["O", "2i", 0.3278, 0.3457, 0.1001], ["O", "2i", 0.4067, 0.8601, 0.851], ["O", "2i", 0.4626, 0.3833, 0.312], ["N", "2i", 0.1894, 0.8518, 0.2452], ["N", "2i", 0.4379, 0.4308, 0.2177], ["H", "2i", 0.062, 0.4107, 0.9419], ["H", "2i", 0.1567, 0.6651, 0.9155], ["H", "2i", 0.1606, 0.0756, 0.5015], ["H", "2i", 0.2063, 0.5546, 0.509], ["H", "2i", 0.3013, 0.807, 0.4806], ["H", "2i", 0.3187, 0.3511, 0.542], ["H", "2i", 0.4059, 0.5639, 0.0358], ["H", "2i", 0.4415, 0.1622, 0.925]], "relaxed_in": "r²SCAN+rVV10", "starting_structure": "a measured one from the Crystallography Open Database"}, "values": {"band_gap_eV": 3.51, "gap_type": "indirect", "valence_top_at": "zone-boundary point k = (0.5, 0, 0)", "conduction_bottom_at": "near k = (0.22, −0.64, 0.25)", "least_direct_gap_eV": 3.54, "least_direct_gap_at": "near k = (0.33, 0.33, −0.67)", "band_gap_with_spin_orbit_eV": 3.51}, "ground_state": {"method": "r²SCAN+rVV10", "program": "dft", "energy_above_hull_meV_per_atom": 414, "band_gap_eV": 2.67, "magnetic_order": "none"}, "notes_on_the_results": {"notes": ["Spin–orbit coupling doesn't change the gap in r²SCAN on this structure, and so is taken not to change HSE06's."]}, "run_times": {"this_property": ["HSE06 single point with band energies (64 atoms, 18 k-points, bands at 8 k-points): 47 s on 32 vCPUs (AMD EPYC).", "r²SCAN single point, 2 runs (64 atoms): 10 s (18 k-points) and 27 s (72 k-points) on 16 vCPUs (AMD EPYC).", "r²SCAN single point with band energies, 3 runs (64 atoms, 18 k-points): from 13 s (bands at 15 k-points) to 31 s (bands at 84 k-points) on 16 vCPUs (AMD EPYC), summing to 68 s.", "r²SCAN+SOC single point with band energies (64 atoms, 18 k-points, with a search for the band edges over many further k-points): 33 s on 16 vCPUs (AMD EPYC).", "Together these used 62 vCPU-minutes.", "Of these, the runs added for a study of the band edges with spin–orbit coupling (methods run: r²SCAN, r²SCAN+SOC) used 37 vCPU-minutes.", "A calculation may also rest on runs that weren't added for it."]}}